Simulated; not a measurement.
{"formula": "ZnSeO3·H2O", "space_group": "P2_1/c", "property": "band gap", "method": {"name": "HSE06, without phonons or spin–orbit coupling, but for the values that name the coupling", "program": "dft"}, "notes": ["HSE06's band edges were sought on its k-mesh, at points where the ground state's bands lie at or near their edges, and where its own levels pointed to a narrower gap. So a place that symmetry doesn't fix is usually taken from those bands, and is only rough.", "Coordinates of k are in the reciprocal axes of the conventional cell."], "structure": {"cell": {"a": 4.746, "b": 12.821, "c": 7.254, "beta": 128.81}, "sites": [["Zn", "4e", 0.197, 0.2318, 0.3811], ["H", "4e", 0.2701, 0.6088, 0.9535], ["H", "4e", 0.442, 0.627, 0.2183], ["Se", "4e", 0.3792, 0.598, 0.614], ["O", "4e", 0.0435, 0.6286, 0.6215], ["O", "4e", 0.2663, 0.1764, 0.6677], ["O", "4e", 0.2932, 0.6718, 0.3833], ["O", "4e", 0.4993, 0.1101, 0.3863]], "relaxed_in": "r²SCAN+rVV10", "starting_structure": "a calculated one from the Materials Project"}, "values": {"band_gap_eV": 5.9, "gap_type": "indirect, but nearly direct", "valence_top_at": "near k = (0.38, 0, −0.6)", "conduction_bottom_at": "near k = (0.31, 0.01, −0.77)", "least_direct_gap_eV": 5.93, "least_direct_gap_at": "near k = (0.4, 0, −0.8)", "band_gap_with_spin_orbit_eV": 5.89}, "ground_state": {"method": "r²SCAN+rVV10", "program": "dft", "energy_above_hull_meV_per_atom": 4, "band_gap_eV": 4.75, "magnetic_order": "none"}, "notes_on_the_results": {"notes": ["At their nearest, the two edges' k-points lie 0.28 Å⁻¹ apart.", "The gap with spin–orbit coupling is HSE06's, less the 0.01 eV that the coupling takes from the gap in r²SCAN on this structure."], "on_the_method": {"known_error": "In our tests on crystals other than halides to which it gave 4 to 6 eV, HSE06 missed 14 measured band gaps by 0.4 eV on average, nearly always too narrow, and 28 edges of absorption by as much, either way."}}, "run_times": {"this_property": ["HSE06 single point with band energies (32 atoms, 16 k-points, bands at 7 k-points): 43 s on 16 vCPUs (AMD EPYC).", "r²SCAN single point (32 atoms, 30 k-points): 24 s on 4 vCPUs (AMD EPYC).", "r²SCAN single point (32 atoms, 112 k-points): 17 s on 16 vCPUs (AMD EPYC).", "r²SCAN single point with band energies, 3 runs (32 atoms, 30 k-points): from 11 s (bands at 27 k-points) to 16 s (bands at 99 k-points) on 16 vCPUs (AMD EPYC), summing to 41 s.", "r²SCAN+SOC single point with band energies (32 atoms, 30 k-points, with a search for the band edges over many further k-points): 38 s on 16 vCPUs (AMD EPYC).", "Together these used 39 vCPU-minutes.", "Of these, the runs added for a study of the band edges with spin–orbit coupling (methods run: r²SCAN, r²SCAN+SOC) used 27 vCPU-minutes.", "A calculation may also rest on runs that weren't added for it."]}}